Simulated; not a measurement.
{"formula": "C14H14N12O6Zn", "space_group": "P-1", "property": "point defect", "of": {"defect": "H vacancy", "site": ["H", "2i", 0.0993, 0.5625, 0.2908]}, "method": {"name": "r²SCAN+rVV10 supercell at one k-point, searched from several starting structures in PBEsol, corrected for its size, and set against HSE06's band edges", "program": "VASP 6.6.1, with our DFT code for the band edges and the permittivity, and pydefect 0.10.1 for the correction"}, "notes": ["The remaining notes are on the crystal's structure and ground state.", "The gap in r²SCAN+rVV10 is typically 20 to 30% too narrow, by our tests."], "caution": "Some of these results are doubtful; see the notes after them.", "values": {"host_band_gap_eV": 4.14, "stable_charges": [1, 0, -1], "transition_levels": [{"charges": "+1/0", "above_valence_band_eV": 0.52, "below_conduction_band_eV": 3.62}, {"charges": "0/-1", "above_valence_band_eV": 3.03, "below_conduction_band_eV": 1.11}], "formation_energy_with_fermi_level_at_valence_band_top_eV": {"+1": 0.78, "0": 1.3, "-1": 4.33}, "formation_energy_with_fermi_level_in_mid_gap_eV": 1.3, "growth_for_these_energies": {"chemical_potentials_from_elements_at_0_K_eV": {"H": -0.58}, "in_equilibrium_with": ["the phases into which the crystal would decompose, in its place", "elemental C", "solid C₃H₆N₆"]}, "unpaired_electrons": {"+1": 0, "0": 1, "-1": 0}, "capture_of_a_carrier": {"charge_before": -1, "captures": "hole", "zero_phonon_line_eV": 3.03, "relaxation_energy_eV": 0.46, "mean_phonon_energy_meV": 152, "huang_rhys_factor": null, "classical_barrier_to_nonradiative_capture_eV": 3.63, "emission_peak_if_radiative_eV": 2.58, "emission_width_at_300_K_eV": 0.62}}, "structure": {"cell": {"a": 7.336, "b": 7.934, "c": 8.598, "alpha": 90.79, "beta": 95.72, "gamma": 115.65}, "sites": [["Zn", "1a", 0, 0, 0], ["C", "2i", 0.1553, 0.2563, 0.4936], ["C", "2i", 0.1636, 0.8841, 0.7275], ["C", "2i", 0.1699, 0.7959, 0.5887], ["C", "2i", 0.1616, 0.164, 0.3561], ["C", "2i", 0.1993, 0.5989, 0.1982], ["C", "2i", 0.2153, 0.7873, 0.1438], ["C", "2i", 0.3308, 0.3354, 0.6133], ["O", "2i", 0.0553, 0.7741, 0.0635], ["O", "2i", 0.3107, 0.1684, 0.0032], ["O", "2i", 0.3739, 0.9328, 0.1838], ["N", "2i", 0.0106, 0.723, 0.4793], ["N", "2i", 0.0029, 0.0973, 0.245], ["N", "2i", 0.3517, 0.4566, 0.7333], ["N", "2i", 0.3931, 0.6037, 0.2583], ["N", "2i", 0.4735, 0.5074, 0.1868], ["N", "2i", 0.491, 0.2967, 0.6158], ["H", "2i", 0.0993, 0.5625, 0.2908], ["H", "2i", 0.1335, 0.4911, 0.1021], ["H", "2i", 0.2944, 0.9428, 0.8153], ["H", "2i", 0.2948, 0.1446, 0.3349], ["H", "2i", 0.3067, 0.7837, 0.5658], ["H", "2i", 0.359, 0.2957, 1.0497], ["H", "2i", 0.3649, 0.1005, 0.0764]], "relaxed_in": "r²SCAN+rVV10", "starting_structure": "a measured one from the Crystallography Open Database"}, "ground_state": {"method": "r²SCAN+rVV10", "program": "our DFT code", "energy_above_hull_meV_per_atom": 254, "magnetic_order": "none"}, "notes_on_the_results": {"notes": ["Charges from +3 to −1 were calculated, in a supercell of 141 atoms whose images lie 11.2 Å apart. There, at one mean-value k-point, away from Γ, VASP relaxed ten defect structures with PBEsol, and then, with r²SCAN+rVV10, the best at each charge that the defect held. A relaxation stops, often at its first step in the second functional, once it is predicted to gain under 4 meV more in the first or 8 meV in the second, and that gain is counted. One that runs out of steps may have up to 50 meV left. The size correction (after Kumagai and Oba) uses a static permittivity of 3.0 to 4.7 by axis. Of three sites it is on the one that is lowest at a charge of +1, by 0.37 and 0.97 eV in PBEsol. Its other charges were started only there, and on another site its levels may differ. Of the seven sites that H has, only three were calculated.", "Aligned by the mean electrostatic potential, HSE06's valence-band top lies 0.68 eV below r²SCAN+rVV10's, and its conduction-band bottom 0.49 eV above r²SCAN+rVV10's, whose gap is 2.98 eV with the supercell's settings. Unless it is said below, a deep level stays put while those edges move, so its depth changes by that edge's shift.", "At a charge of +1, its nearest C (at first 1.09 Å away) moves about 0.85 Å outwards. At a charge of 0, with one unpaired electron and 47% of the atoms' spin on one C, its nearest C (at first 1.09 Å away) moves about 0.55 Å outwards. At a charge of −1, its nearest C (at first 1.09 Å away) moves about 0.5 Å outwards.", "By these energies the crystal can't form from H₂, N₂ and O₂ at 1000 K and 1 bar (−0.71 eV for H, −1.03 eV for N and −1.10 eV for O), so, of the growths that its competing phases allow, the one that needs the least of those gases is taken, whether or not it is the best. These energies put the crystal 250 meV per atom above its competing phases of other formulas, so it is taken as level with them, which narrows the chemical potentials' range or fixes them.", "At a charge of −1 the defect can capture a hole from the valence-band top, which frees 3.03 eV. The atoms then move, by 2.1 amu^½ Å in mass-weighted distance, and give 0.46 eV to phonons, so the emission peaks at 2.58 eV. Of that relaxation, 0.15 eV is the correction for the cell's size, mostly for the ions' polarisation beyond it. The motion and its forces are only those within the cell. By the forces that set off that motion, the phonons' mean energy is 152 meV, and so the Huang–Rhys factor is 3.0. That makes the band 0.62 eV wide at half its height in the cold, and 0.62 eV at 300 K. The two states' parabolas cross 3.6 eV up, which is the classical barrier to capture without light. Any error in HSE06's gap passes into these energies. Stiff modes rule the phonons' mean energy, and far softer ones the atoms' motion, so that Huang–Rhys factor can't be trusted. The hole is taken from its band's edge, though by this method it first traps itself in this crystal, by 0.51 eV, which would lower the zero-phonon line by as much. In our tests in GaN, this method's emission peaks were 0.15 to 0.9 eV too low.", "No growth is in equilibrium with so unstable a crystal. Its own atoms' chemical potentials are on average 0.25 eV higher than those that are used, and one element's may be many times that, which would shift the formation energies, but not the levels.", "The level (+1/0) lies inside r²SCAN's own valence band, and would leave the gap if it moved with that edge to HSE06's. By this method, the last hole at a charge of +1 is bound hardly more deeply, if at all, than one that traps itself in the perfect crystal, which gains 0.51 eV with its self-interaction avoided. So it may belong or pass to the host, and that charge may not be stable. HSE06 often makes so wide a gap too narrow, by a few tenths of an eV or, in the widest, by over 2 eV, so levels may lie further from one edge or both than is given, and one just inside the true gap may be missed. The edges' error also passes into the formation energies of charged states, and of those with a shallow or localised carrier.", "The remaining notes are on the crystal's structure and ground state.", "Its volume ends 7% smaller than in the measured structure from which it began. The calculation leaves out thermal and zero-point expansion."], "on_the_method": {"known_error": "This sort of defect wasn't checked systematically, but donors' levels deeper than 0.1 eV were 0.4 eV from measured ones on average, and anion vacancies' 0.6 eV; formation energies were 0.5 eV off for Schottky and Frenkel pairs, nearly all in halides, and a like calculation of neutral oxygen vacancies was 0.8 eV off."}}, "run_times": {"this_property": ["Our DFT code, r²SCAN single point, 2 runs (47 atoms): 8 s (3×3×3 k-mesh) and 25 s (100 k-points) on 16 vCPUs (AMD EPYC).", "Our DFT code, r²SCAN single point with band energies, 3 runs (47 atoms, 3×3×3 k-mesh): from 10 s (bands at 15 k-points) to 32 s (bands at 108 k-points) on 16 vCPUs (AMD EPYC), summing to 63 s.", "Our DFT code, HSE06 single point with band energies (47 atoms, 18 k-points, bands at 4 k-points): 4.7 min on 16 vCPUs (Intel Xeon).", "Our DFT code, r²SCAN single point with band energies (47 atoms, 48 k-points, bands at 4 k-points): 6 s on 16 vCPUs (AMD EPYC).", "Our DFT code, r²SCAN DFPT Γ-point phonons, permittivity and Born charges with their ground state (47 atoms, 3×3×3 k-mesh, further k-points of its own for the field's response): 2.8 min on 16 vCPUs (Intel Xeon).", "pydefect, finite-size charge corrections, 10 runs: 2 to 3 s each on 4 vCPUs, summing to 21 s.", "Its runs, timed or not, include those on the perfect crystal, and any on an element, but not those behind its hull of competing phases."]}}